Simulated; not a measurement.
{"formula": "Rb6Cl5", "space_group": "C2/m", "property": "barrier to an ion's migration", "of": {"ion": "Rb", "charge": 1, "mechanism": "interstitial", "path": "the easiest"}, "method": {"name": "HSE06 in a supercell, on paths from nudged elastic bands in the learned potential PET-OMat", "program": "The DFT code, with UPET 0.3.1 and ASE 3.30 for the paths", "known_error": "In our tests on 21 barriers of charged defects in insulators, nearly all of them vacancies, HSE06 missed the measured one by 0.16 eV on average and was too low in 17, where r²SCAN missed by 0.13 eV; none of those tests was on a magnet."}, "notes": ["The remaining notes are on the crystal's structure and ground state.", "r²SCAN+rVV10 can choose the wrong magnetic order, or give one to a crystal that really has none."], "caution": "The crystal's structure or ground state is in some doubt; see the notes after the results.", "structure": {"cell": {"a": 8.063, "b": 13.963, "c": 8.063, "beta": 109.5}, "sites": [["Rb", "4i", 0.2481, 0, 0.7521], ["Rb", "8j", 0.2486, 0.1678, 0.2492], ["Cl", "2a", 0, 0, 0], ["Cl", "4g", 0, 0.3329, 0], ["Cl", "4h", 0, 0.1665, 0.5]], "relaxed_in": "r²SCAN+rVV10", "starting_structure": "a calculated one from the Alexandria database"}, "values": {"barrier_eV": null}, "ground_state": {"method": "r²SCAN+rVV10", "program": "dft", "energy_above_hull_meV_per_atom": 36, "magnetic_order": "ferromagnetic", "kind_of_order_is_decided_in_this_method": false}, "notes_on_the_results": {"notes": ["No barrier is given, since with the charge of Rb as a simple ion, the saddle's supercell has no gap left in HSE06, so either that isn't its charge, a level is partly filled, or the supercell is too small.", "The search ran in the learned potential PET-OMat, in a supercell of 55 atoms that repeats every 13.2 Å, with the crystal's lattice held. The interstitial is made by adding Rb⁺, against a uniform background charge. The crystal's gap is too narrow to tell whether the interstitial keeps that charge, or passes some of it to the bands. The lattice is r²SCAN+rVV10's, and HSE06's own could give another barrier. Nothing is added to HSE06 for the dispersion forces that the ground state's method has.", "r²SCAN+rVV10 by the DFT code ran first, and put the saddle that seems to limit the path at 0.25 eV above one form of the interstitial, which needn't be the lowest in r²SCAN+rVV10, with no correction for the cell's size. That isn't HSE06's value.", "As the potential relaxes it, without DFT, the interstitial can rest in several forms. Form A is at (0.26, 0.00, 0.44), with 3 Cl at 3.18 to 3.24 Å and 3 Rb at 3.40 Å. Form B, which is 0.01 eV lower, is at (0.43, 0.10, 0.57), with 3 Cl at 3.20 to 3.26 Å and 3 Rb at 3.38 Å. Form C, which is 0.01 eV lower, is at (0.43, 0.00, 0.27), with 3 Cl at 3.20 Å and 3 Rb at 3.39 Å. Form D, which is 0.20 eV higher, is at (0.38, 0.33, 0.10), with 4 Cl at 2.98 to 3.05 Å and 4 Rb at 3.48 to 3.55 Å. In HSE06, with the potential's correction for the cell's size, form C is the lowest, and form B is as low and form A is 0.01 eV higher.", "Energies are counted from the interstitial's lowest form, and the potential's values, with the same correction for the cell's size, are in brackets. Those values, all of the potential's other figures below and the lengths of the hops come from structures that the potential relaxed and DFT didn't. The interstitial's hops calculated in HSE06 are one from form A to form B, of 1.96 Å, with its saddle at 0.14 eV (0.11); one from form B to form B, of 1.96 Å along [1 0 −1], at 0.14 eV (0.12); one from form C to form A, of 2.24 Å along [1 0 −1], at 0.17 eV (0.12); one from form C to form A, in which 2 atoms move together, by 3.90 and 2.58 Å, at 0.24 eV (0.16); one from form A to form A, in which 2 atoms move together, by 3.90 and 2.58 Å, at 0.24 eV (0.18).", "The potential's own energies, on structures that it relaxed and DFT didn't, give 0.16 eV. Taken as they stand, DFT's give a path along c at 0.24 eV, which includes +0.02 eV for the cell's size, from structures that the potential relaxed and DFT didn't. That figure fails a check, so it may be far off, and doesn't count as a value.", "In the supercell the potential has 0.15 eV for the saddle that limits its own easiest path, and on the same structures, with no atom moved, a second potential, MACE-MPA-0, has 0.24 eV.", "The remaining notes are on the crystal's structure and ground state.", "The magnetic order is undecided, since a rougher run with opposed spins, which are slight within the atomic spheres, ended near or below parallel spins and wasn't followed up.", "In r²SCAN+rVV10, a gap as narrow as this crystal's is often half the real one, or less."]}, "run_times": {"this_property": ["HSE06 single point (11 atoms, 3×3×3 k-mesh, spin-polarised): 42 s on 16 vCPUs (Intel Xeon).", "HSE06 single point, 8 runs (56 atoms, 4 k-points, spin-polarised, charged cell): 1.7 to 4.6 min each on 32 vCPUs, summing to 22 min.", "r²SCAN+rVV10 single point (11 atoms, 3×3×3 k-mesh, spin-polarised): 17 s on 4 vCPUs (Intel Xeon).", "r²SCAN+rVV10 single point, 21 runs (56 atoms, 4 k-points, spin-polarised, charged cell): 24 s to 1.9 min each on 16 vCPUs (Intel Xeon), summing to 18 min.", "The learned potential PET-OMat, relaxations and nudged elastic bands for an interstitial's hops, then single points of the smaller cell in MACE-MPA-0 (56 atoms, at least 34 paths, minima and saddles relaxed again with 276 atoms): 13 min on 16 vCPUs (AMD EPYC).", "The learned potential PET-OMat, finite-difference Hessian to precondition DFT's steps, 8 runs (56 atoms): 21 to 42 s each on 4 vCPUs, summing to 4.0 min.", "Together these used 21 vCPU-hours."]}}